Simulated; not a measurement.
{"formula": "CuSnSeF", "space_group": "P4/nmm", "property": "band gap", "method": {"name": "HSE06, without phonons or spin–orbit coupling, but for the values that name the coupling", "program": "dft", "known_error": "In our tests on 80 compounds of Cu or Ag, HSE06 missed the measured gap by 0.35 eV on average, and was usually too narrow."}, "notes": ["HSE06's band edges were sought on its k-mesh, at points where the ground state's bands lie at or near their edges, and where its own levels pointed to a narrower gap. So a place that symmetry doesn't fix is usually taken from those bands, and is only rough.", "The change that spin–orbit coupling makes to the gap is from HSE06 made self-consistent with it.", "Coordinates of k are in the reciprocal axes of the conventional cell."], "structure": {"origin_choice": 2, "cell": {"a": 3.959, "c": 9.03}, "sites": [["Cu", "2a", 0.75, 0.25, 0], ["Sn", "2c", 0.25, 0.25, 0.3337], ["Se", "2c", 0.25, 0.25, 0.8288], ["F", "2b", 0.75, 0.25, 0.5]], "relaxed_in": "r²SCAN", "starting_structure": "a calculated one from the Open Quantum Materials Database"}, "values": {"band_gap_eV": 1.26, "gap_type": "indirect", "valence_top_at": "near k = (0.16, 0.16, 0.5)", "conduction_bottom_at": "near k = (0.34, 0.33, 0.5)", "least_direct_gap_eV": 1.99, "least_direct_gap_at": "Z", "band_gap_with_spin_orbit_eV": 1.23, "least_direct_gap_with_spin_orbit_eV": 1.9}, "ground_state": {"method": "r²SCAN", "program": "dft", "energy_above_hull_meV_per_atom": 111, "band_gap_eV": 0.79, "band_gap_with_spin_orbit_eV": 0.76, "magnetic_order": "none"}, "run_times": {"this_property": ["HSE06 single point with band energies, 2 runs (8 atoms): 14 s (36 k-points, bands at 3 k-points) and 20 s (147 k-points, bands at 7 k-points) on 16 vCPUs (AMD EPYC).", "HSE06 single point (8 atoms, 147 k-points): 30 s on 16 vCPUs (AMD EPYC).", "HSE06+SOC single point with band energies (8 atoms, 36 k-points, bands at 3 k-points): 84 s on 16 vCPUs (AMD EPYC).", "Together these used 39 vCPU-minutes."]}}